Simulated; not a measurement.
{"formula": "Cs2NaTl3Br6", "space_group": "C2/m", "property": "orbital make-up of the electronic states", "method": {"name": "r²SCAN+rVV10, with Löwdin's projections of the states", "program": "our DFT code", "known_error": "In our tests on 61 crystals, our DFT code and VASP agreed within 0.05 eV on a centre and 1 point on a share nine times in ten, but another choice of orbitals often changes a share by 10 to 60% of itself, and typically moves a centre by 0.1 eV, or by 0.3 for an early metal's d and 0.7 for a metal's p."}, "notes": ["Our DFT code projects the states on free atoms' orbitals, made orthogonal by Löwdin's method, and our own script averages over energy, so counts and shares are approximate.", "A shell's centre is the mean energy of the middle 80% of its filled states, over all its element's atoms, and its marks are the means around their 10% and 90% points. Its count includes its share of the bonds, so a formally empty shell has one too.", "Energies are from the valence-band top, and states are counted down to −17 eV. A shell may have gaps between its marks, so its centre is a mean and needn't be a level. Weight in a distant band can pull a mark far out, and the centre too.", "The shares of the highest filled and the lowest empty state are means over any states that are degenerate with them. Those within 0.3 eV can differ, since a flatter band nearby can outweigh that state.", "The rest of the states lies in shells that aren't named, such as most elements' outer s, or in no orbital, as between the atoms. Most metals' empty p shells aren't projected on, so their neighbours' counts and shares take in part of that weight.", "The empty d shell of Cs isn't projected on, so the other atoms' shares take in part of that weight.", "These states are calculated without spin–orbit coupling, which would split Br 4p, Cs 5p and Tl 6p.", "The remaining notes are on the crystal's structure and ground state.", "Without spin–orbit coupling, the gap in r²SCAN+rVV10 of a halide of Tl or Pb is typically about 10% too narrow.", "With spin–orbit coupling a gap in r²SCAN+rVV10 is usually too narrow, so it needn't be nearer the real one than the gap without."], "structure": {"cell": {"a": 8.377, "b": 14.261, "c": 8.027, "beta": 109.83}, "sites": [["Cs", "4g", 0, 0.3365, 0], ["Na", "2a", 0, 0, 0], ["Tl", "2d", 0, 0.5, 0.5], ["Tl", "4h", 0, 0.1719, 0.5], ["Br", "4i", 0.208, 0, 0.7327], ["Br", "8j", 0.2247, 0.1453, 0.2439]], "relaxed_in": "r²SCAN+rVV10", "starting_structure": "a calculated one from the Alexandria database"}, "values": {"filled_shells": {"Cs 5p": {"electrons_per_atom": 6.0, "centre_eV": -7.01, "lower_mark_eV": -7.1, "upper_mark_eV": -6.8}, "Tl 6s": {"electrons_per_atom": 1.9, "centre_eV": -3.41, "lower_mark_eV": -4.3, "upper_mark_eV": -0.2}, "Tl 6p": {"electrons_per_atom": 0.8, "centre_eV": null, "lower_mark_eV": null, "upper_mark_eV": -1.2}, "Br 4p": {"electrons_per_atom": 5.6, "centre_eV": -1.27, "lower_mark_eV": -2.4, "upper_mark_eV": -0.4}}, "shares_within_0.3_eV_of_the_valence_band_top_percent": {"Br 4p": 73, "Tl 6s": 24, "Tl 6p": 1, "the rest": 2}, "shares_within_0.3_eV_of_the_conduction_band_bottom_percent": {"Tl 6p": 69, "Br 4p": 3, "the rest": 28}, "shares_of_the_highest_filled_state_percent": {"Br 4p": 74, "Tl 6s": 23, "Tl 6p": 1, "the rest": 2}, "shares_of_the_lowest_empty_state_percent": {"Tl 6p": 66, "Br 4p": 1, "the rest": 33}}, "ground_state": {"method": "r²SCAN+rVV10", "program": "our DFT code", "energy_above_hull_meV_per_atom": 58, "magnetic_order": "none"}, "notes_on_the_results": {"notes": ["Part of Tl 6p lies far down, among the s bands, which pull its lower mark down to −13.5 eV, and can pull its centre too, which comes out at −3.39 eV, so neither is given as a value.", "The highest energy at which Cs 5p holds most of the states is −6.89 eV, and the next band begins 2.55 eV above that."]}, "run_times": {"this_property": ["Our DFT code, r²SCAN+rVV10 single point with density of states (12 atoms, 4×4×4 k-mesh, 8×8×8 k-mesh for the density of states): 59 s on 16 vCPUs (Intel Xeon)."]}}